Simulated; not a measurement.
{"formula": "Ti2NbCu2Zn2", "space_group": "C2/m", "property": "Bader charges", "method": {"name": "r²SCAN, with Bader's analysis of the density", "program": "our DFT code", "known_error": "In our tests on over 100 crystals, our DFT code's and VASP's mean charges of an element differed by 0.01 e in the median, and by about 0.3 e at most, in perchlorates, where our DFT code's match a calculation with all the electrons."}, "notes": ["A Bader charge is not an oxidation state: in a salt it's usually smaller, and in an alloy it also counts how the atoms share the space.", "Our own script averages the atoms' charges, and gives any maximum of the density on a bond between two like atoms of a non-metal or metalloid to those atoms.", "Electrons between the atoms, as in an electride, count as an atom's unless the density has a maximum there.", "The remaining notes are on the crystal's structure and ground state.", "r²SCAN can give a metal moments that are too large, or that the real one lacks, and can choose the wrong order."], "values": {"mean_charges_e": {"Ti": 1.13, "Nb": 0.28, "Cu": -0.73, "Zn": -0.54}, "mean_basin_volumes_Å3": {"Ti": 11.2, "Nb": 17.6, "Cu": 15.1, "Zn": 15.8}}, "structure": {"cell": {"a": 8.948, "b": 4.087, "c": 5.576, "beta": 92.47}, "sites": [["Ti", "4i", 0.4056, 0, 0.2874], ["Nb", "2a", 0, 0, 0], ["Cu", "4i", 0.131, 0, 0.4387], ["Zn", "4i", 0.2973, 0, 0.8209]], "relaxed_in": "r²SCAN", "starting_structure": "a calculated one from the Alexandria database"}, "ground_state": {"method": "r²SCAN", "program": "our DFT code", "energy_above_hull_meV_per_atom": 77, "magnetic_order": "antiferromagnetic"}, "run_times": {"this_property": ["Our DFT code, r²SCAN single point with Bader charges (14 atoms, 480 k-points, spin-polarised): 68 s on 16 vCPUs (AMD EPYC)."]}}